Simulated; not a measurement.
{"formula": "Cs2LaYSe4", "space_group": "P-3m1", "property": "band gap", "method": {"name": "HSE06, without phonons or spin–orbit coupling, but for the values that name the coupling", "program": "dft", "known_error": "In our tests on 150 semiconductors to which it gave 1 to 4 eV, HSE06 missed the measured gap by 0.3 eV on average, and was up to about 1 eV too narrow in ionic ones."}, "notes": ["The change that spin–orbit coupling makes to the gap is from HSE06 made self-consistent with it.", "In our tests on 16 gaps under 4 eV, HSE06 with the coupling was 0.2 eV narrower than measured on average, and it can be 1 eV narrower in an ionic crystal."], "values": {"band_gap_eV": 2.78, "gap_type": "indirect", "valence_top_at": "Γ", "conduction_bottom_at": "M", "least_direct_gap_eV": 3.21, "least_direct_gap_at": "M", "band_gap_with_spin_orbit_eV": 2.63, "least_direct_gap_with_spin_orbit_eV": 3.12}, "structure": {"cell": {"a": 4.331, "c": 16.627}, "sites": [["Cs", "2d", "1/3", "2/3", 0.2548], ["La", "1a", 0, 0, 0], ["Y", "1b", 0, 0, 0.5], ["Se", "2d", "1/3", "2/3", 0.5906], ["Se", "2d", "1/3", "2/3", 0.8997]], "relaxed_in": "r²SCAN+rVV10", "starting_structure": "a calculated one from the Open Quantum Materials Database"}, "ground_state": {"method": "r²SCAN+rVV10", "program": "dft", "energy_above_hull_meV_per_atom": 10, "band_gap_eV": 2.32, "magnetic_order": "none"}, "run_times": {"this_property": ["HSE06 single point with band energies (8 atoms, 36 k-points, bands at 2 k-points): 23 s on 16 vCPUs (Intel Xeon).", "r²SCAN+SOC single point with band energies (8 atoms, 36 k-points, with a search for the band edges over many further k-points): 12 s on 16 vCPUs (Intel Xeon).", "HSE06+SOC single point (8 atoms, 36 k-points): 2.1 min on 16 vCPUs (Intel Xeon).", "r²SCAN single point, 2 runs (8 atoms): 5 s (36 k-points) and 10 s (225 k-points) on 4 vCPUs (Intel Xeon).", "r²SCAN single point with band energies, 2 runs (8 atoms, 36 k-points): 15 s (bands at 50 k-points) and 22 s (bands at 26 k-points) on 4 vCPUs (Intel Xeon).", "Together these used 46 vCPU-minutes."]}}